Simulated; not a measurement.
{"material": "amorphous SiO₂/largely crystalline HfO₂ with an oxide layer of 50% Ge and 50% Mo", "family": "dipole layers between amorphous silica and largely crystalline hafnia", "design": {"dopant": "Mo", "codopant": "Ge", "share": 50}, "added_cations_1e14_per_cm2": {"Ge": 3.63, "Mo": 3.63}, "method": "Learned potentials made this structure. NEP89 quenched the two films, and PET-MAD relaxed them, and then, with every mass set to 25 u, melted the middle of the stack at 5000 K, held it at 3200 K for 4.5 ps, cooled it to 1400 K in 9 ps and then to 100 K, and relaxed it. r²SCAN at 500 eV (PAW, Γ point, dipole correction) then relaxed it for up to 12 steps, towards 0.12 eV/Å. Atoms tagged 0 stayed where the potentials put them, and those tagged 2 moved as one body. The undoped stacks' and crystalline oxides' values were calculated beforehand in the DFT code, with the same PAW files. A threshold shift is the vacuum step of a blank, which is the same stack with a layer of HfO₂, less this stack's.", "check_against_measurements": "This method missed its check: for six elements, differences between mean shifts were 0.32 V off, where 0.25 was allowed and predicting no change gives 0.44. That supports a large change's direction, and not its size. The other quantities are unchecked. No measured shift was compared for Ge. No measured shift was compared for Mo.", "limits": "There is no silicon channel, gate metal or fixed charge, and the layer was put at the interface by hand. The potentials have no explicit long-range electrostatics. PET-MAD's energies favour large dipoles more than r²SCAN's do, so it probably exaggerates differences between layers. The slab's free faces can set its gap. The melt's height is fixed by an assumed volume for each oxide, which the added thickness mostly repeats.", "note": "This is one small glass. Its step scatters from glass to glass by 0.6 to 1.2 V, depending on the layer, so only the mean of many is a prediction. A state's shares are as the DFT code divides it among the atoms, and another division would give other shares.", "zero_of_the_shifts": "The blank only adds HfO₂ to HfO₂, which should shift nothing, yet its vacuum step lies 0.26 ± 0.05 V from that of the stack with no layer, for an unknown cause. So the zero of these shifts is unsure by about that much, and those from the blank were mostly more negative than the measured ones.", "threshold_shift_of_all_cells_V": {"mean": -0.362, "standard_error": 0.067, "cells": 127, "mean_from_the_stack_with_no_layer": -0.097}, "r2SCAN": {"vacuum_step_hafnia_less_silica_eV": -1.603, "slab_gap_eV": 2.349, "highest_filled_state_shares": {"Si": 0.0, "O": 0.95, "Hf": 0.05, "Mo": 0.0, "Ge": 0.0}, "lowest_empty_state_shares": {"Si": 0.0, "O": 0.36, "Hf": 0.02, "Mo": 0.6, "Ge": 0.01}, "threshold_shift_V": -0.799, "largest_force_left_eV_per_angstrom": 0.105, "dopants": {"Ge": {"effective_coordination_number": 4.37, "oxygen_bond_angstrom": 1.789, "share_of_its_oxygens_on_Si": 0.17, "share_of_its_oxygens_on_Hf": 0.67}, "Mo": {"effective_coordination_number": 3.89, "oxygen_bond_angstrom": 1.786, "share_of_its_oxygens_on_Si": 0.13, "share_of_its_oxygens_on_Hf": 0.2}}, "Si_O_Si_bridges": 45, "oxygens_on_one_Si": 6, "O_O_bonds": 0}, "structure_from_the_learned_potentials": {"cell_angstrom": [10.5, 10.5, 30.0], "elements": "Si O O O O O Si Si Si O O Si O O O O Si O Si O O Si Si O O O Si O O Si O O Si Si O Si O Si O O Si Si Si O O O O O Si O O O O O O O O O Si O O O Si O Si O Si O O O Si O Hf Hf Hf O O O O O O O O O O O O Hf Hf Hf O O Hf Hf Hf O Hf Hf O Hf Hf O O O O O Hf O O O Hf Hf O Hf O O O Hf O Hf O O O O O O O O Hf O O O O O O Hf Hf Hf O Hf O O O O Mo O O O Ge O Mo O O O O Ge O O Mo O O O O Ge O O O Mo Ge O O O", "tags": "1110001011101001010110000001010001111000110010010101001010110110100101012222112221122111111211222121212111221111211122122111122222122121222111221111111111111111111111111111", "positions_angstrom": [[9.594, 6.073, 10.905], [9.186, 5.056, 9.723], [4.591, 9.971, 10.13], [1.648, 9.165, 5.6], [3.771, 7.743, 5.222], [7.476, 1.032, 5.863], [3.625, 3.653, 12.493], [8.667, 5.42, 8.276], [7.048, 5.336, 11.696], [2.41, 2.875, 13.224], [4.392, 4.17, 13.784], [5.131, 8.196, 6.009], [10.412, 9.318, 12.345], [7.151, 5.95, 8.156], [3.136, 3.356, 7.165], [6.67, 6.748, 10.934], [9.757, 3.975, 6.253], [8.652, 5.445, 12.062], [4.71, 3.02, 7.137], [4.442, 2.759, 11.389], [1.94, 4.475, 9.217], [0.182, 9.459, 6.216], [2.316, 7.725, 5.918], [6.136, 0.165, 7.885], [9.752, 8.157, 5.878], [8.655, 4.036, 7.442], [6.038, 0.501, 6.325], [2.108, 9.218, 10.862], [9.465, 2.635, 5.448], [1.619, 4.704, 10.78], [4.958, 1.707, 6.199], [1.26, 6.576, 5.499], [10.224, 6.617, 6.063], [3.678, 8.831, 10.848], [5.713, 1.34, 16.863], [5.637, 2.775, 10.259], [6.463, 5.437, 13.182], [5.891, 5.716, 7.167], [1.317, 1.88, 8.467], [0.708, 3.971, 6.971], [6.04, 10.426, 9.489], [5.544, 5.062, 14.434], [0.189, 0.71, 8.625], [9.818, 6.382, 7.635], [9.093, 7.581, 10.533], [0.458, 9.828, 7.792], [9.933, 0.17, 5.5], [6.41, 1.325, 10.275], [9.016, 1.282, 6.216], [2.981, 4.882, 11.629], [6.062, 6.858, 5.993], [10.47, 0.25, 10.142], [9.345, 1.273, 7.837], [4.539, 5.926, 8.059], [3.701, 7.512, 9.915], [2.402, 7.455, 7.528], [7.567, 8.874, 12.298], [9.585, 5.311, 5.325], [1.111, 2.345, 12.458], [0.686, 5.996, 11.099], [4.741, 8.423, 7.58], [4.226, 8.426, 12.344], [0.872, 10.122, 11.341], [5.104, 2.772, 8.681], [7.572, 8.108, 10.863], [5.697, 9.625, 5.502], [1.774, 3.389, 8.036], [0.841, 3.34, 11.21], [5.662, 4.224, 6.567], [6.545, 4.082, 10.744], [3.788, 7.325, 8.335], [7.068, 9.193, 9.784], [4.415, 4.494, 24.338], [7.915, 9.746, 24.357], [6.165, 1.829, 23.242], [7.915, 0.714, 22.964], [0.134, 5.15, 19.912], [3.992, 1.464, 18.963], [6.167, 8.452, 24.726], [4.416, 3.24, 22.754], [7.919, 8.495, 22.771], [4.93, 6.573, 14.911], [5.289, 4.736, 20.962], [6.163, 5.641, 24.771], [6.162, 0.395, 24.778], [5.154, 9.433, 19.144], [7.715, 8.9, 16.751], [1.077, 8.493, 20.701], [4.32, 8.31, 20.56], [4.496, 3.072, 20.454], [2.669, 4.303, 19.856], [4.415, 0.713, 22.956], [5.978, 5.657, 19.421], [0.893, 3.475, 20.652], [4.414, 9.748, 24.353], [0.915, 0.714, 22.957], [0.915, 4.495, 24.344], [4.582, 10.42, 17.589], [4.417, 8.493, 22.77], [6.707, 2.983, 17.144], [7.914, 4.493, 24.342], [8.856, 4.159, 17.703], [2.665, 0.398, 24.774], [0.503, 10.04, 19.476], [7.946, 5.773, 19.796], [4.169, 6.783, 19.236], [2.667, 7.083, 23.251], [9.662, 3.202, 24.717], [8.056, 9.896, 20.16], [9.111, 7.419, 18.441], [2.26, 5.97, 18.726], [8.104, 7.963, 20.29], [9.668, 8.454, 24.727], [7.956, 1.306, 20.468], [2.782, 9.754, 20.728], [2.566, 7.185, 21.122], [7.916, 5.969, 22.958], [9.664, 1.832, 23.246], [8.58, 0.44, 13.965], [9.666, 7.085, 23.252], [2.667, 5.642, 24.771], [4.579, 10.225, 14.41], [9.811, 7.53, 21.133], [8.054, 1.891, 18.605], [6.141, 6.417, 17.515], [2.666, 3.202, 24.709], [0.91, 3.241, 22.76], [9.666, 0.397, 24.778], [2.665, 1.831, 23.24], [7.914, 3.242, 22.757], [3.221, 5.923, 17.002], [9.665, 5.642, 24.772], [0.917, 5.966, 22.958], [0.918, 5.554, 14.736], [0.915, 8.492, 22.77], [9.842, 2.088, 17.544], [0.915, 9.748, 24.353], [6.166, 7.084, 23.25], [6.164, 3.2, 24.711], [2.232, 0.827, 19.57], [6.117, 1.864, 21.055], [2.493, 10.266, 17.708], [4.416, 5.967, 22.953], [2.665, 8.454, 24.724], [8.608, 2.331, 14.176], [0.322, 8.339, 16.524], [9.105, 8.24, 14.472], [9.067, 4.115, 14.615], [9.39, 5.592, 18.666], [0.469, 5.606, 17.495], [4.104, 8.614, 14.239], [5.656, 3.738, 18.689], [2.446, 8.614, 14.452], [9.719, 2.088, 21.108], [0.46, 3.172, 16.192], [4.683, 6.841, 16.734], [8.305, 2.105, 16.004], [6.194, 7.421, 20.928], [9.032, 7.942, 16.284], [4.485, 8.583, 16.383], [1.515, 7.878, 18.78], [6.156, 4.253, 15.681], [1.562, 0.865, 12.066], [0.882, 9.457, 17.763], [7.242, 2.656, 13.262], [8.789, 6.184, 16.083], [10.386, 0.297, 17.091], [10.349, 4.836, 15.804], [8.924, 9.432, 13.225], [2.575, 2.116, 21.12], [10.248, 2.273, 13.286], [0.821, 2.294, 18.997]]}, "structure_after_r2SCAN": {"cell_angstrom": [10.5, 10.5, 30.0], "elements": "Si O O O O O Si Si Si O O Si O O O O Si O Si O O Si Si O O O Si O O Si O O Si Si O Si O Si O O Si Si Si O O O O O Si O O O O O O O O O Si O O O Si O Si O Si O O O Si O Hf Hf Hf O O O O O O O O O O O O Hf Hf Hf O O Hf Hf Hf O Hf Hf O Hf Hf O O O O O Hf O O O Hf Hf O Hf O O O Hf O Hf O O O O O O O O Hf O O O O O O Hf Hf Hf O Hf O O O O Mo O O O Ge O Mo O O O O Ge O O Mo O O O O Ge O O O Mo Ge O O O", "tags": "1110001011101001010110000001010001111000110010010101001010110110100101012222112221122111111211222121212111221111211122122111122222122121222111221111111111111111111111111111", "positions_angstrom": [[9.555, 6.074, 10.911], [9.175, 5.054, 9.724], [4.546, 9.996, 10.106], [1.648, 9.165, 5.6], [3.771, 7.743, 5.222], [7.476, 1.032, 5.863], [3.593, 3.638, 12.487], [8.667, 5.42, 8.276], [7.002, 5.342, 11.723], [2.392, 2.864, 13.245], [4.389, 4.148, 13.758], [5.131, 8.196, 6.009], [10.35, 9.321, 12.348], [7.151, 5.95, 8.156], [3.136, 3.356, 7.165], [6.619, 6.751, 10.96], [9.757, 3.975, 6.253], [8.61, 5.445, 12.062], [4.71, 3.02, 7.137], [4.392, 2.747, 11.369], [1.912, 4.451, 9.242], [0.182, 9.459, 6.216], [2.316, 7.725, 5.918], [6.136, 0.165, 7.885], [9.752, 8.157, 5.878], [8.655, 4.036, 7.442], [6.038, 0.501, 6.325], [2.076, 9.246, 10.881], [9.465, 2.635, 5.448], [1.574, 4.695, 10.8], [4.958, 1.707, 6.199], [1.26, 6.576, 5.499], [10.224, 6.617, 6.063], [3.644, 8.855, 10.841], [5.584, 1.376, 16.908], [5.61, 2.774, 10.265], [6.437, 5.462, 13.218], [5.891, 5.716, 7.167], [1.317, 1.88, 8.467], [0.708, 3.971, 6.971], [6.011, 10.432, 9.488], [5.48, 5.089, 14.442], [0.189, 0.71, 8.625], [9.818, 6.382, 7.635], [9.042, 7.578, 10.544], [0.458, 9.828, 7.792], [9.933, 0.17, 5.5], [6.385, 1.326, 10.282], [9.016, 1.282, 6.216], [2.935, 4.873, 11.648], [6.062, 6.858, 5.993], [10.448, 0.254, 10.139], [9.345, 1.273, 7.837], [4.539, 5.926, 8.059], [3.682, 7.531, 9.914], [2.402, 7.455, 7.528], [7.517, 8.884, 12.308], [9.585, 5.311, 5.325], [1.062, 2.359, 12.512], [0.648, 5.995, 11.108], [4.741, 8.423, 7.58], [4.195, 8.478, 12.344], [0.822, 10.128, 11.357], [5.104, 2.772, 8.681], [7.523, 8.107, 10.877], [5.697, 9.625, 5.502], [1.774, 3.389, 8.036], [0.784, 3.348, 11.261], [5.662, 4.224, 6.567], [6.5, 4.085, 10.774], [3.788, 7.325, 8.335], [7.018, 9.187, 9.796], [4.234, 4.536, 24.376], [7.734, 9.788, 24.394], [5.983, 1.872, 23.279], [7.734, 0.756, 23.001], [-0.067, 5.171, 19.955], [3.817, 1.497, 18.976], [5.985, 8.494, 24.763], [4.235, 3.283, 22.791], [7.737, 8.538, 22.808], [4.815, 6.586, 14.892], [5.08, 4.786, 20.977], [5.981, 5.683, 24.808], [5.98, 0.437, 24.815], [4.969, 9.463, 19.163], [7.565, 8.938, 16.74], [0.892, 8.536, 20.744], [4.144, 8.355, 20.602], [4.328, 3.107, 20.478], [2.486, 4.332, 19.872], [4.234, 0.756, 22.994], [5.798, 5.692, 19.44], [0.719, 3.508, 20.685], [4.233, 9.79, 24.391], [0.733, 0.757, 22.994], [0.733, 4.537, 24.381], [4.422, 10.467, 17.613], [4.236, 8.536, 22.807], [6.578, 3.021, 17.179], [7.732, 4.536, 24.379], [8.673, 4.195, 17.745], [2.483, 0.44, 24.812], [0.328, 10.071, 19.508], [7.762, 5.831, 19.822], [3.996, 6.815, 19.302], [2.485, 7.126, 23.288], [9.48, 3.244, 24.754], [7.886, 9.937, 20.197], [8.942, 7.457, 18.454], [2.128, 6.022, 18.768], [7.919, 8.003, 20.33], [9.486, 8.496, 24.764], [7.78, 1.344, 20.514], [2.602, 9.794, 20.774], [2.377, 7.227, 21.155], [7.734, 6.011, 22.996], [9.483, 1.874, 23.283], [8.524, 0.468, 13.956], [9.485, 7.127, 23.289], [2.485, 5.685, 24.809], [4.362, 10.334, 14.394], [9.624, 7.576, 21.169], [7.899, 1.924, 18.65], [5.966, 6.5, 17.552], [2.485, 3.244, 24.746], [0.729, 3.284, 22.797], [9.485, 0.439, 24.816], [2.484, 1.873, 23.277], [7.733, 3.284, 22.794], [3.081, 6.001, 17.035], [9.483, 5.684, 24.809], [0.735, 6.009, 22.995], [0.844, 5.506, 14.786], [0.734, 8.535, 22.807], [9.684, 2.092, 17.594], [0.734, 9.791, 24.39], [5.984, 7.127, 23.287], [5.982, 3.242, 24.748], [2.065, 0.856, 19.6], [5.936, 1.904, 21.091], [2.342, 10.274, 17.742], [4.235, 6.009, 22.99], [2.484, 8.497, 24.761], [8.545, 2.354, 14.202], [0.175, 8.363, 16.563], [9.021, 8.277, 14.507], [8.94, 4.153, 14.671], [9.214, 5.63, 18.698], [0.305, 5.65, 17.534], [3.97, 8.703, 14.223], [5.503, 3.775, 18.711], [2.306, 8.651, 14.365], [9.541, 2.118, 21.149], [0.321, 3.193, 16.271], [4.545, 6.886, 16.685], [8.176, 2.127, 16.024], [6.013, 7.469, 20.972], [8.882, 7.96, 16.32], [4.35, 8.635, 16.341], [1.347, 7.91, 18.824], [6.052, 4.302, 15.722], [1.471, 0.869, 12.118], [0.73, 9.473, 17.802], [7.225, 2.698, 13.231], [8.659, 6.204, 16.083], [10.251, 0.325, 17.129], [10.235, 4.855, 15.854], [8.871, 9.443, 13.238], [2.4, 2.147, 21.15], [10.231, 2.331, 13.398], [0.642, 2.318, 19.042]]}, "run_times": ["melt and quench of 2 cells with the learned potential PET-MAD, 64 runs (172 atoms): 2,213 to 8,244 s each on 4 vCPUs (AMD EPYC, Intel Xeon).", "r²SCAN relaxation, 128 runs (172 atoms): 115 to 1,035 s each on 16 vCPUs (AMD EPYC, Intel Xeon).", "HSE06 single point, 4 runs (172 atoms): 483 to 725 s each on 16 vCPUs (AMD EPYC, Intel Xeon)."]}